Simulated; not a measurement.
{"formula": "Na4SnS4", "space_group": "P-42_1c", "property": "band gap under pressure", "method": {"name": "r²SCAN, from cells of slightly less and more volume with the shape and atoms relaxed, at 0 K", "program": "dft", "known_error": "In our tests of r²SCAN on nine mostly stiff crystals without moments, the gap's dE/d ln V was on average 1.0 eV from the measured one and its dE/dP 7 meV per GPa, though a soft crystal's error per GPa can be many times that."}, "notes": ["The slopes leave out spin–orbit coupling, which can change them.", "The remaining notes are on the crystal's structure and ground state.", "The gap in r²SCAN is typically 20 to 30% too narrow, by our tests."], "caution": "Some of these results are doubtful; see the notes after them.", "values": {"gap_slope_with_pressure_meV_per_GPa": 39.7, "gap_slope_with_log_volume_eV": -1.0, "least_direct_gap_slope_with_log_volume_eV": -1.0, "hydrostatic_bulk_modulus_GPa": 25.2}, "structure": {"cell": {"a": 7.827, "c": 6.965}, "sites": [["Na", "8e", 0.0925, 0.303, 0.4702], ["Sn", "2a", 0, 0, 0], ["S", "8e", 0.0943, 0.7605, 0.8107]], "relaxed_in": "r²SCAN", "starting_structure": "a calculated one from the Materials Project"}, "ground_state": {"method": "r²SCAN", "program": "dft", "energy_above_hull_meV_per_atom": 0, "band_gap_eV": 2.64, "band_gap_with_spin_orbit_eV": 2.64, "magnetic_order": "none"}, "notes_on_the_results": {"notes": ["With 2% less and more volume (steps of 0.02 in ln V), and the shape and atoms relaxed, the pressure changes by +0.54 and −0.46 GPa, which is a bulk modulus of 25.2 GPa. Each 1% of volume changes a by 0.41% and c by 0.18%.", "The r²SCAN gap changes by +22 meV when squeezed and by −17 meV when stretched, so dE/d ln V is −1.00 eV and dE/dP is 39.7 meV per GPa.", "The gap stays direct, so the least direct gap has nearly the same slope.", "A slope of under 1 eV in the volume is within the method's error, so even its sign is unsure."]}, "run_times": {"this_property": ["r²SCAN relaxation in a fixed cell, 7 runs (18 atoms, 96 k-points): from 14 s (2 steps) to 36 s (4 steps) on 16 vCPUs, summing to 2.5 min.", "r²SCAN single point with band energies, 3 runs (18 atoms, bands at 21 k-points): from 24 s to 27 s (both of those: 24 k-points) on 4 vCPUs (AMD EPYC), summing to 78 s.", "Together these used 44 vCPU-minutes."]}}